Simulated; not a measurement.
{"formula": "Cu2VO3(PO4)", "space_group": "Cm", "property": "surface energy and band edges", "of": {"face": "(1 1 0)", "terminations": ["O, with O at 0.21 Å and Cu at 0.40 Å beneath it as cut", "O, with O at 0.09 Å and Cu at 0.38 Å beneath it as cut"]}, "method": {"name": "r²SCAN on a slab", "program": "dft"}, "notes": ["The slab's two sides differ, so its energy and stress are their means, and any pair of numbers is in the order of the terminations.", "The slab is bare and stoichiometric. A learned potential (PET-OMat) chose its cut.", "The remaining notes are on the crystal's structure and ground state.", "r²SCAN can choose the wrong magnetic order, or give one to a crystal that really has none."], "caution": "Some of these results are doubtful; see the notes after them.", "values": {"mean_surface_energy_J_per_m2": null, "ionisation_energy_eV": null, "electron_affinity_eV": null}, "structure": {"cell": {"a": 7.282, "b": 8.116, "c": 4.823, "beta": 112.05}, "sites": [["Cu", "4b", 0, 0.1851, 0], ["V", "2a", 0.3064, 0, 0.5978], ["P", "2a", 0.7028, 0, 0.4132], ["O", "2a", 0.1126, 0, 0.2523], ["O", "2a", 0.5268, 0, 0.5238], ["O", "2a", 0.8929, 0, 0.7058], ["O", "4b", 0.196, 0.3436, 0.2366], ["O", "4b", 0.2968, 0.1659, 0.7964]], "relaxed_in": "r²SCAN", "starting_structure": "a calculated one from the Open Quantum Materials Database", "slab": {"atoms": 88, "thickness_A": 20.8, "surface_cell": {"a": 4.82, "b": 10.76, "gamma": 78.8}}}, "ground_state": {"method": "r²SCAN", "program": "dft", "energy_above_hull_meV_per_atom": 8, "magnetic_order": "antiferromagnetic"}, "notes_on_the_results": {"notes": ["As cut, the slab has an electric field inside, from a polar cut or from charge that passes between its sides, and it wasn't relaxed. Another termination of this face needn't have one. Such a field tilts a slab's levels, and makes its energy depend on its thickness. So its figures are unreliable, and none is given as a value.", "The cut breaks 7.9 Cu–O (1.91 to 2.01 Å) bonds per nm², besides 3.9 Cu–O (2.69 Å) contacts, for the two new faces together.", "The remaining notes are on the crystal's structure and ground state.", "The crystal's relaxation moved far from the starting structure.", "Without a U, the gap in r²SCAN of a compound with moments on an open d shell can be several times too narrow."], "on_the_method": {"known_error": "None applies, since it gives no value."}}, "run_times": {"this_property": ["The learned potential PET-OMat, first guess at the structure, which DFT may not use (22 atoms): 12 s on 4 vCPUs (AMD EPYC).", "The learned potential PET-OMat, screening and relaxations of candidate slabs, 5 runs: from 2.3 min (at most 96 atoms, 1 face) to 7.2 min (at most 96 atoms, 8 faces) on 16 vCPUs, summing to 22 min.", "r²SCAN single point, 17 runs (spin-polarised): from 14 s (22 atoms, 54 k-points) to 22 min (110 atoms, 48 k-points, cell with vacuum) on 16 vCPUs, summing to 72 min.", "r²SCAN single point (22 atoms, 45 k-points, spin-polarised): 21 s on 4 vCPUs (AMD EPYC).", "r²SCAN relaxation in a fixed cell, 4 runs (spin-polarised, cell with vacuum): from 76 s (44 atoms, 12 k-points, 7 steps) to 5.6 min (110 atoms, 12 k-points, 7 steps) on 16 vCPUs (Intel Xeon), summing to 12 min.", "r²SCAN single point with band energies, 2 runs (spin-polarised, cell with vacuum): 2.8 min (66 atoms, 15 k-points, bands at 29 k-points) and 12 min (110 atoms, 16 k-points, bands at 20 k-points) on 16 vCPUs (Intel Xeon).", "r²SCAN single point with band energies (22 atoms, 36 k-points, bands at 1 k-point, spin-polarised): 20 s on 4 vCPUs (AMD EPYC).", "HSE06 single point with band energies (22 atoms, 36 k-points, bands at 6 k-points, spin-polarised): 4.5 min on 16 vCPUs (Intel Xeon).", "HSE06 single point, 2 runs (6 k-points, spin-polarised, cell with vacuum): 3.1 min (44 atoms) and 5.0 min (66 atoms) on 16 vCPUs.", "Together these used 36 vCPU-hours.", "These runs were for 4 cuts of its faces together."]}}